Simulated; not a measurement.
{"formula": "Ag2V4O11", "space_group": "C2/m", "property": "thermal expansion", "method": {"name": "the quasi-harmonic approximation to first order (Grüneisen's relation), by finite displacements in r²SCAN", "program": "The DFT code for the forces and stresses, with our own scripts for the phonons and their sums", "known_error": "In our test of r²SCAN on 31 insulators without moments, mostly simple and all bonded in three dimensions, the mean coefficient near 300 K was typically 9% from the measured one, and nine in ten were within 20%, while the seven whose axes were compared, all uniaxial, were typically 1 × 10⁻⁶/K off along an axis and 4 at worst, which a crystal that expands more may exceed."}, "notes": ["The phonons are frozen waves at 2 special wavevectors, in supercells of up to 34 atoms, with the crystal pulled and pushed by up to 0.8%.", "The modes and the stiffness are kept as at 0 K, so above 300 K a real crystal's coefficient usually rises further than these do.", "The full quasi-harmonic approximation, which lets the crystal soften as it swells, tends to overshoot in insulators. Here the full approximation takes each frequency as a straight line in the strain. In our test on seven cubic crystals, a fifth to a third of its rise over the first-order value came from that simplification.", "The listed modes are at the volume of 0 K, and their Grüneisen parameters are for pressure from all sides. A single mode's is less sure than a group's, above all at a low frequency.", "Left out are defects, melting and other changes of phase, and any anharmonicity beyond the modes' shift with strain.", "A mean coefficient is over the directions, and at one temperature unless a range is named. The bulk moduli are Reuss's bound. Those at 0 and 300 K are the static lattice's at those temperatures' volumes, so they have only the softening that comes from swelling. The modes are grouped by frequency, and their Grüneisen parameters are weighted by heat capacity. Those, the thermal pressures and any compliances are at the volume of 0 K with zero-point motion, and the mean coefficient is the thermal pressure over three times the modulus there.", "Wavevectors q are in the reciprocal axes of the conventional cell.", "The remaining notes are on the crystal's structure and ground state.", "r²SCAN puts Cu's and Ag's filled d levels too high, so such a compound's gap is typically 0.8 to 1.5 eV too narrow, and can close."], "caution": "Some of these results are doubtful; see the notes after them.", "structure": {"cell": {"a": 15.271, "b": 3.542, "c": 9.449, "beta": 127.24}, "sites": [["Ag", "4i", 0.1172, 0, 0.7261], ["V", "4i", 0.1461, 0, 0.15], ["V", "4i", 0.3663, 0, 0.5776], ["O", "2a", 0, 0, 0], ["O", "4i", 0.1652, 0, 0.4092], ["O", "4i", 0.1782, 0, 0.0172], ["O", "4i", 0.3187, 0, 0.3584], ["O", "4i", 0.3465, 0, 0.7819], ["O", "4i", 0.5005, 0, 0.3119]], "relaxed_in": "r²SCAN", "starting_structure": "a measured one from the Crystallography Open Database"}, "values": {"mean_linear_expansion_at_300_K_1e-6_per_K": 17.7, "expansion_by_axis_at_300_K_1e-6_per_K": {"a": 29, "b": -3.0, "c": 36}, "principal_expansions_at_300_K_1e-6_per_K": [-3.0, 19.7, 36], "mean_linear_expansion_by_temperature_1e-6_per_K": {"100 K": 12.4, "200 K": 16.3, "300 K": 17.7, "400 K": 18.3, "500 K": 18.6, "700 K": null, "1000 K": null, "1300 K": null}, "mean_linear_expansion_from_300_to_1000_K_1e-6_per_K": null, "fully_quasi_harmonic_expansion_at_300_K_1e-6_per_K": 19.9, "mean_gruneisen_parameter_at_300_K": 1.5, "mean_frequency_by_third_of_the_modes_cm-1": {"lowest": 116, "middle": 309, "highest": 674}, "gruneisen_parameter_by_third_of_the_modes": {"lowest": 2.6, "middle": 0.8, "highest": 0.3}, "part_of_mean_expansion_by_third_of_the_modes_1e-6_per_K": {"lowest": 13.2, "middle": 3.6, "highest": 0.8}, "thermal_pressure_at_300_K_MPa_per_K": 3.9, "zero_point_swelling_percent_of_volume": 0.78, "volume_at_300_K_Å3_per_atom": 12.2, "density_at_300_K_g_per_cm3": 4.77, "static_bulk_modulus_GPa": 75, "bulk_modulus_at_0_K_GPa": 74, "bulk_modulus_at_300_K_GPa": 73, "heat_capacity_at_constant_pressure_at_300_K_J_per_K_mol_atoms": 19.3, "specific_heat_at_300_K_J_per_g_K": 0.552, "calculated_wavevectors": [{"at": "q = (1, 0, 0)", "percent_of_zone": 50.0, "modes_as_cm-1_and_gruneisen_parameter": [[45, 0.2], [49, 2.5], [62, 2.2], [65, 3.1], [67, 3.6], [72, 3.7], [76, 2.6], [83, 2.7], [93, 2.5], [117, 1.4], [120, 2.2], [131, 3.9], [139, 2.7], [143, 1.5], [168, 1.3], [180, 2.71], [198, 1.31], [216, 0.73], [228, 2.16], [237, 1.97], [239, -0.43], [249, 1.45], [262, 0.28], [275, 0.55], [282, 0.3], [282, 0.23], [291, 1.77], [292, 0.06], [306, 0.62], [318, 1.37], [322, 0.56], [352, 0.27], [392, 0.09], [404, 0.51], [441, 0.54], [468, 0.47], [471, 0.91], [472, 0.6], [489, 0.19], [498, 1.06], [502, 0.91], [508, 0.15], [637, 0.48], [670, 0.58], [710, -0.18], [770, -0.28], [839, 0.21], [916, 0.03], [964, 0.0], [983, 0.37], [1016, 0.39]]}, {"at": "q = (1/2, 1/2, 1/2)", "percent_of_zone": 50.0, "modes_as_cm-1_and_gruneisen_parameter": [[43, 5.8], [53, 2.2], [66, 10.0], [79, 1.6], [83, 3.2], [94, 3.5], [99, 3.5], [116, 2.1], [135, 1.0], [144, 0.9], [146, 1.4], [154, 1.6], [161, 2.4], [172, 2.56], [188, 2.83], [196, 2.71], [202, 1.15], [225, 1.29], [228, 1.98], [234, 1.51], [257, 1.17], [264, 1.41], [269, 1.15], [288, 0.65], [329, 1.04], [333, 0.51], [350, 0.62], [372, 0.5], [384, 0.23], [388, 0.61], [389, 0.82], [399, 0.7], [409, 0.79], [426, 0.71], [427, 0.47], [435, 0.47], [459, 0.24], [465, 0.0], [482, 0.07], [483, 0.18], [507, 0.39], [658, -0.04], [666, -0.09], [767, 0.29], [781, 0.25], [787, 0.13], [851, 0.32], [911, 0.12], [912, 0.15], [979, 0.46], [982, 0.43]]}]}, "measured": ["Measured: volume 12.13 Å³/atom (diffraction)."], "ground_state": {"method": "r²SCAN", "program": "dft", "energy_above_hull_meV_per_atom": 4, "magnetic_order": "none"}, "notes_on_the_results": {"notes": ["The wavevectors were chosen by the learned potentials PET-OMAD and PET-MAD, which give 24.0 and 20.8 × 10⁻⁶/K for the mean coefficient at 300 K, on structures that the potentials relaxed and DFT didn't.", "This set is a coarse one, and no finer set could be had, so how much is missed by sampling so few wavevectors isn't known.", "By 700 K its length in one direction has changed by over 1.7%, beyond which this first-order theory isn't trusted. At face value, and if the crystal stays solid, its mean coefficients in 10⁻⁶/K are 19.0 at 700 K, 19.2 at 1000 K, 19.2 at 1300 K and an average of 18.8 from 300 to 1000 K, none of which is counted as a result.", "The Grüneisen parameter of each group of modes may be off by 0.4 or more.", "Modes with a negative Grüneisen parameter cancel under 1% of what the rest adds to the mean coefficient.", "In so low a symmetry the expansion's principal directions needn't be the cell's axes. That of the lowest coefficient lies at 90° to a, 0° to b and 90° to c, and that of the highest at 42° to a, 90° to b and 11° to c. At the rate that holds at 300 K, β changes by +0.65° for each 1000 K.", "In DFT the crystal has no imaginary mode at the wavevectors that were calculated for these numbers, near the volume that zero-point motion gives it. It is stable throughout the zone in the learned potentials PET-OMAD, PET-MAD and PET-OMat, on structures that the potentials relaxed and DFT didn't.", "A separate calculation of its harmonic spectrum, by frozen waves, found no imaginary mode at its own wavevectors."]}, "run_times": {"this_property": ["The learned potential PET-OMAD, relaxation, and quasi-harmonic phonons in supercells (17-atom unit cell): 1.9 min on 16 vCPUs (Intel Xeon).", "The learned potential PET-MAD, relaxation, and quasi-harmonic phonons in supercells (17-atom unit cell): 2.6 min on 16 vCPUs (Intel Xeon).", "The learned potential PET-OMat, relaxation, and quasi-harmonic phonons in supercells (17-atom unit cell): 99 s on 16 vCPUs (Intel Xeon).", "r²SCAN single point, 424 runs: from 9 s (17 atoms, 288 k-points) to 3.3 min (34 atoms, 150 k-points) on 16 vCPUs (Intel Xeon), summing to 10 h.", "Together these used 161 vCPU-hours."]}}